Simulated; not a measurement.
{"formula": "Fe3Co2Pt4", "space_group": "C2/m", "property": "band gap", "method": {"name": "HSE06, without phonons or spin–orbit coupling", "program": "dft", "known_error": "In our tests HSE06 closed several narrow gaps, of up to 0.3 eV, and an optical one of 0.75 eV. A zero can also be false where the real crystal has a lower symmetry."}, "notes": ["The remaining notes are on the crystal's structure and ground state.", "r²SCAN puts the magnetic metals Cr, Fe and Co too low in energy beside many of their compounds, so one that has been made can seem unstable, most of all where that element is among its competing phases.", "r²SCAN can give a metal moments that are too large, or that the real one lacks, and can choose the wrong order."], "structure": {"cell": {"a": 8.411, "b": 3.841, "c": 7.931, "beta": 108.53}, "sites": [["Fe", "2a", 0, 0, 0], ["Fe", "4i", 0.3351, 0, 0.4402], ["Co", "4i", 0.3196, 0, 0.7631], ["Pt", "4i", 0.0108, 0, 0.3336], ["Pt", "4i", 0.3398, 0, 0.1076]], "relaxed_in": "r²SCAN", "starting_structure": "a calculated one from the Alexandria database"}, "values": {"band_gap_eV": 0.0}, "ground_state": {"method": "r²SCAN", "program": "dft", "energy_above_hull_meV_per_atom": 40, "band_gap_eV": 0.0, "band_gap_with_spin_orbit_eV": 0.0, "magnetic_order": "ferromagnetic"}, "notes_on_the_results": {"notes": ["Neither spin has a gap at the Fermi level in HSE06."]}, "run_times": {"this_property": ["HSE06 single point with band energies (9 atoms, 144 k-points, bands at 15 k-points, spin-polarised): 2.3 min on 16 vCPUs (Intel Xeon).", "HSE06 single point (9 atoms, 144 k-points, spin-polarised): 48 s on 16 vCPUs (AMD EPYC).", "Together these used 50 vCPU-minutes."]}}